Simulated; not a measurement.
{"series": "O K edges: added H atoms in amorphous In–Ga–Zn oxide (In:Ga:Zn = 4:1:1)", "what_changes": "the site", "about": "These values are gathered from the members' own records, and the series may have further members that aren't given here. A pair of members is compared in the methods that have both. The methods disagree on it if two put it in opposite orders, each by more than any stated margin, and it's otherwise too close to tell if one is within that margin. Signs are counted likewise. A percentage is null where the mean size is within the margin. Agreement between methods doesn't show that they're right.", "quantities": [{"quantity": "the edge of a hydroxyl's O at charge +1, in eV", "methods_and_checks": ["Plane-wave PAW DFT in VASP 6.6.1, with the potentials In_d, Ga_d_GW, Zn, O and H, at 450 eV, in a periodic amorphous cell of about 72 metal atoms, made self-consistent at the one k-point (¼, ¼, ¼). Each run begins with a rough one in PBEsol, which in a charged cell gives a BRMIX warning, as it starts from neutral atoms. Every run is a single point at a structure that r²SCAN relaxed in our DFT code, in a cell that a learned potential had quenched. A defect's structure is a minimum from a search about one site. It needn't be the lowest there, nor its charge the stable one. The cell has one defect for about 100 O, and a uniform background cancels any charge. Its O are matched to the perfect film's by the least movement, which also names any vacant site, and a distance from the defect is from the nearest of that site and its H. The O K edge is the absorption of X-rays by one O's 1s electron, in the dipole approximation, as the mean of three polarisations. The cell is made self-consistent, without spin, with a whole 1s electron or half of one taken from that O and from the cell, in the meta-GGA r²SCAN or LAK. With that density held, the empty levels are found at four special k-points. A line's energy is its level, plus the cost in total energy of the whole hole in the same functional, plus one constant for each method, which puts crystalline ZnO's highest peak at 537.6 eV, the median of seven published spectra, which span 1.1 eV. Lines are Gaussians, 1 eV wide at half height, and there are no vibrations or excitations of a second electron. Everything is for 528 to 548 eV. The edge is where the cross-section first reaches 0.25 Mb, the mean energy is weighted by it, and a peak is a maximum that stands out by 3% of the highest. An initial-state shift is the depth of r²SCAN's 1s level with no hole, less the mean in the perfect cell. For that, the levels of the half of the atoms that lie furthest from the defect are aligned with the perfect cell's. The O is the hydroxyl's, or at a vacancy the one within 4 Å whose level the vacancy changes most, up or down. It's compared with the O at the same site of the perfect film. A film's spectrum would be the mean over all its O. The initial-state shifts aren't corrected for the charged defect's periodic images or background. In, Ga and Zn count as bonded to O within 2.65, 2.35 and 2.5 Å, and to H within 2.45, 2.2 and 2.25, and H to O within 1.3. At three sites in r²SCAN with a whole hole, a 3×3×3 mesh in place of the four k-points changed the cross-section by 1% on average, and moved the edge and peaks by at most 0.1 eV, though a faint peak can come or go. No larger cell was tried, and no second code has repeated a spectrum. Six measured peaks of crystalline β-Ga₂O₃, In₂O₃ and Mg(OH)₂ were compared with our nearest ones. On the scale that we had fixed beforehand, from the highest peaks of ZnO and MgO, r²SCAN's with a whole hole were 1.0 eV off on average, or 30% of the peaks' spacing, which misses our bar of 15%. That matched different peaks of MgO, so after seeing the spectra we set the scale here on ZnO alone. On it the miss is 0.5 eV (15%) with a whole hole in either functional, which is no fresh test. Half a hole does as well on the oxides, but gives no separate first peak in the hydroxide. The heights weren't checked, and we found no measured spectrum of a film like these or of a defect."], "members": [{"member": "cell 1, site 126, O 101 (In3)", "r²SCAN, whole hole": 533.3, "r²SCAN, half a hole": 533.35, "LAK, whole hole": 533.36}, {"member": "cell 1, site 134, O 120 (In3)", "note": "Its form leaves a lasting rearrangement of the film. Its form relaxes to another structure in HSE06.", "r²SCAN, whole hole": 533.25, "r²SCAN, half a hole": 533.17, "LAK, whole hole": 533.34}, {"member": "cell 1, site 140, O 112 (In2)", "note": "Its form leaves a lasting rearrangement of the film.", "r²SCAN, whole hole": 533.24, "r²SCAN, half a hole": 533.26, "LAK, whole hole": 533.3}, {"member": "cell 1, site 98, O 106 (In2)", "note": "Its form relaxes to another structure in HSE06.", "r²SCAN, whole hole": 532.78, "r²SCAN, half a hole": 532.66, "LAK, whole hole": 532.81}, {"member": "cell 2, site 130, O 143 (InGaZn)", "note": "Its form leaves a lasting rearrangement of the film. Its form lies over another that a wider search found at its site.", "r²SCAN, whole hole": 533.22, "r²SCAN, half a hole": 533.13, "LAK, whole hole": 533.3}, {"member": "cell 2, site 136, O 113 (In2Zn)", "note": "Its form lies over another that a wider search found at its site.", "r²SCAN, whole hole": 533.19, "r²SCAN, half a hole": 533.22, "LAK, whole hole": 533.24}, {"member": "cell 2, site 167, O 127 (In2Ga)", "r²SCAN, whole hole": 534.05, "r²SCAN, half a hole": 534.26, "LAK, whole hole": 533.97}, {"member": "cell 2, site 171, O 117 (In3)", "note": "Its form lies over another that a wider search found at its site.", "r²SCAN, whole hole": 533.1, "r²SCAN, half a hole": 532.99, "LAK, whole hole": 533.19}, {"member": "cell 3, site 163, O 145 (In3)", "r²SCAN, whole hole": 533.65, "r²SCAN, half a hole": 533.69, "LAK, whole hole": 533.69}, {"member": "cell 3, site 165, O 107 (In2Zn)", "note": "Its form leaves a lasting rearrangement of the film.", "r²SCAN, whole hole": 533.28, "r²SCAN, half a hole": 533.09, "LAK, whole hole": 533.41}, {"member": "cell 3, site 166, O 77 (In3)", "r²SCAN, whole hole": 533.19, "r²SCAN, half a hole": 533.06, "LAK, whole hole": 533.29}, {"member": "cell 3, site 84, O 172 (In2Zn)", "r²SCAN, whole hole": 533.38, "r²SCAN, half a hole": 533.38, "LAK, whole hole": 533.45}, {"member": "cell 4, site 133, O 153 (In2Zn)", "r²SCAN, whole hole": 532.8, "r²SCAN, half a hole": 532.54, "LAK, whole hole": 532.87}, {"member": "cell 4, site 160, O 114 (In2)", "r²SCAN, whole hole": 532.83, "r²SCAN, half a hole": 532.85, "LAK, whole hole": 532.93}, {"member": "cell 4, site 168, O 169 (In2Ga)", "r²SCAN, whole hole": 533.54, "r²SCAN, half a hole": 533.56, "LAK, whole hole": 533.65}, {"member": "cell 4, site 98, O 73 (In2Zn)", "r²SCAN, whole hole": 533.47, "r²SCAN, half a hole": 533.42, "LAK, whole hole": 533.51}, {"member": "cell 5, site 103, O 161 (In2Ga)", "note": "Its form leaves a lasting rearrangement of the film. Its form lies over another that a wider search found at its site.", "r²SCAN, whole hole": 532.92, "r²SCAN, half a hole": 532.7, "LAK, whole hole": 532.94}, {"member": "cell 5, site 103, from a later search, O 107 (In2)", "r²SCAN, whole hole": 533.23, "r²SCAN, half a hole": 533.29, "LAK, whole hole": 533.27}, {"member": "cell 5, site 151, O 132 (In3)", "r²SCAN, whole hole": 533.11, "r²SCAN, half a hole": 532.94, "LAK, whole hole": 533.21}, {"member": "cell 5, site 157, O 74 (InGa)", "note": "Its form leaves a lasting rearrangement of the film.", "r²SCAN, whole hole": 533.39, "r²SCAN, half a hole": 533.37, "LAK, whole hole": 533.42}, {"member": "cell 5, site 165, O 76 (In3)", "r²SCAN, whole hole": 533.26, "r²SCAN, half a hole": 533.7, "LAK, whole hole": 532.94}, {"member": "cell 6, site 143, O 94 (In3)", "note": "Its form leaves a lasting rearrangement of the film. Its form relaxes to another structure in HSE06.", "r²SCAN, whole hole": 533.06, "r²SCAN, half a hole": 532.92, "LAK, whole hole": 533.15}, {"member": "cell 6, site 170, O 127 (In3)", "r²SCAN, whole hole": 533.14, "r²SCAN, half a hole": 533.3, "LAK, whole hole": 533.15}, {"member": "cell 6, site 173, O 104 (InZn2)", "note": "Its form lies over another that a wider search found at its site.", "r²SCAN, whole hole": 533.64, "r²SCAN, half a hole": 533.71, "LAK, whole hole": 533.63}, {"member": "cell 6, site 173, from a later search, O 130 (In2Ga)", "r²SCAN, whole hole": 533.35, "r²SCAN, half a hole": 533.29, "LAK, whole hole": 533.45}, {"member": "cell 6, site 86, O 147 (InGa)", "r²SCAN, whole hole": 533.87, "r²SCAN, half a hole": 534.29, "LAK, whole hole": 533.76}, {"member": "cell 7, site 106, O 137 (In3)", "note": "Its form leaves a lasting rearrangement of the film.", "r²SCAN, whole hole": 533.32, "r²SCAN, half a hole": 533.2, "LAK, whole hole": 533.39}, {"member": "cell 7, site 130, O 135 (InGaZn)", "r²SCAN, whole hole": 533.88, "r²SCAN, half a hole": 533.88, "LAK, whole hole": 533.9}, {"member": "cell 7, site 164, O 119 (In3)", "note": "Its form lies over another that a wider search found at its site.", "r²SCAN, whole hole": 532.62, "r²SCAN, half a hole": 532.93, "LAK, whole hole": 532.49}, {"member": "cell 7, site 169, O 151 (In2Zn)", "r²SCAN, whole hole": 533.26, "r²SCAN, half a hole": 533.17, "LAK, whole hole": 533.34}], "agreement": {"margin": 0.1, "all methods": {"on_each_member's_sign": {"agree": 30, "disagree": 0}, "on_each_pair's_order": {"agree": 289, "disagree": 31, "too_close_to_tell": 115}}, "r²SCAN, half a hole against r²SCAN, whole hole": {"on_each_member's_sign": {"agree": 30, "disagree": 0}, "on_each_pair's_order": {"agree": 312, "disagree": 10, "too_close_to_tell": 113}, "mean_difference": 0.0, "mean_absolute_difference_as_percent_of_the_mean_size": 0.0, "mean_absolute_difference_in_changes_between_members_as_percent_of_their_mean_size": 50.5}, "LAK, whole hole against r²SCAN, whole hole": {"on_each_member's_sign": {"agree": 30, "disagree": 0}, "on_each_pair's_order": {"agree": 322, "disagree": 4, "too_close_to_tell": 109}, "mean_difference": 0.0343, "mean_absolute_difference_as_percent_of_the_mean_size": 0.0, "mean_absolute_difference_in_changes_between_members_as_percent_of_their_mean_size": 23.5}}}, {"quantity": "the mean energy of a hydroxyl's O at charge +1, in eV", "methods_and_checks": ["Plane-wave PAW DFT in VASP 6.6.1, with the potentials In_d, Ga_d_GW, Zn, O and H, at 450 eV, in a periodic amorphous cell of about 72 metal atoms, made self-consistent at the one k-point (¼, ¼, ¼). Each run begins with a rough one in PBEsol, which in a charged cell gives a BRMIX warning, as it starts from neutral atoms. Every run is a single point at a structure that r²SCAN relaxed in our DFT code, in a cell that a learned potential had quenched. A defect's structure is a minimum from a search about one site. It needn't be the lowest there, nor its charge the stable one. The cell has one defect for about 100 O, and a uniform background cancels any charge. Its O are matched to the perfect film's by the least movement, which also names any vacant site, and a distance from the defect is from the nearest of that site and its H. The O K edge is the absorption of X-rays by one O's 1s electron, in the dipole approximation, as the mean of three polarisations. The cell is made self-consistent, without spin, with a whole 1s electron or half of one taken from that O and from the cell, in the meta-GGA r²SCAN or LAK. With that density held, the empty levels are found at four special k-points. A line's energy is its level, plus the cost in total energy of the whole hole in the same functional, plus one constant for each method, which puts crystalline ZnO's highest peak at 537.6 eV, the median of seven published spectra, which span 1.1 eV. Lines are Gaussians, 1 eV wide at half height, and there are no vibrations or excitations of a second electron. Everything is for 528 to 548 eV. The edge is where the cross-section first reaches 0.25 Mb, the mean energy is weighted by it, and a peak is a maximum that stands out by 3% of the highest. An initial-state shift is the depth of r²SCAN's 1s level with no hole, less the mean in the perfect cell. For that, the levels of the half of the atoms that lie furthest from the defect are aligned with the perfect cell's. The O is the hydroxyl's, or at a vacancy the one within 4 Å whose level the vacancy changes most, up or down. It's compared with the O at the same site of the perfect film. A film's spectrum would be the mean over all its O. The initial-state shifts aren't corrected for the charged defect's periodic images or background. In, Ga and Zn count as bonded to O within 2.65, 2.35 and 2.5 Å, and to H within 2.45, 2.2 and 2.25, and H to O within 1.3. At three sites in r²SCAN with a whole hole, a 3×3×3 mesh in place of the four k-points changed the cross-section by 1% on average, and moved the edge and peaks by at most 0.1 eV, though a faint peak can come or go. No larger cell was tried, and no second code has repeated a spectrum. Six measured peaks of crystalline β-Ga₂O₃, In₂O₃ and Mg(OH)₂ were compared with our nearest ones. On the scale that we had fixed beforehand, from the highest peaks of ZnO and MgO, r²SCAN's with a whole hole were 1.0 eV off on average, or 30% of the peaks' spacing, which misses our bar of 15%. That matched different peaks of MgO, so after seeing the spectra we set the scale here on ZnO alone. On it the miss is 0.5 eV (15%) with a whole hole in either functional, which is no fresh test. Half a hole does as well on the oxides, but gives no separate first peak in the hydroxide. The heights weren't checked, and we found no measured spectrum of a film like these or of a defect."], "members": [{"member": "cell 1, site 126, O 101 (In3)", "r²SCAN, whole hole": 539.43, "r²SCAN, half a hole": 540.08, "LAK, whole hole": 539.45}, {"member": "cell 1, site 134, O 120 (In3)", "note": "Its form leaves a lasting rearrangement of the film. Its form relaxes to another structure in HSE06.", "r²SCAN, whole hole": 539.53, "r²SCAN, half a hole": 540.08, "LAK, whole hole": 539.54}, {"member": "cell 1, site 140, O 112 (In2)", "note": "Its form leaves a lasting rearrangement of the film.", "r²SCAN, whole hole": 539.33, "r²SCAN, half a hole": 539.92, "LAK, whole hole": 539.34}, {"member": "cell 1, site 98, O 106 (In2)", "note": "Its form relaxes to another structure in HSE06.", "r²SCAN, whole hole": 539.39, "r²SCAN, half a hole": 540.0, "LAK, whole hole": 539.39}, {"member": "cell 2, site 130, O 143 (InGaZn)", "note": "Its form leaves a lasting rearrangement of the film. Its form lies over another that a wider search found at its site.", "r²SCAN, whole hole": 539.9, "r²SCAN, half a hole": 540.5, "LAK, whole hole": 539.95}, {"member": "cell 2, site 136, O 113 (In2Zn)", "note": "Its form lies over another that a wider search found at its site.", "r²SCAN, whole hole": 539.36, "r²SCAN, half a hole": 539.94, "LAK, whole hole": 539.34}, {"member": "cell 2, site 167, O 127 (In2Ga)", "r²SCAN, whole hole": 539.25, "r²SCAN, half a hole": 539.97, "LAK, whole hole": 539.19}, {"member": "cell 2, site 171, O 117 (In3)", "note": "Its form lies over another that a wider search found at its site.", "r²SCAN, whole hole": 539.2, "r²SCAN, half a hole": 539.76, "LAK, whole hole": 539.19}, {"member": "cell 3, site 163, O 145 (In3)", "r²SCAN, whole hole": 538.94, "r²SCAN, half a hole": 539.62, "LAK, whole hole": 538.9}, {"member": "cell 3, site 165, O 107 (In2Zn)", "note": "Its form leaves a lasting rearrangement of the film.", "r²SCAN, whole hole": 539.76, "r²SCAN, half a hole": 540.39, "LAK, whole hole": 539.81}, {"member": "cell 3, site 166, O 77 (In3)", "r²SCAN, whole hole": 539.38, "r²SCAN, half a hole": 539.93, "LAK, whole hole": 539.4}, {"member": "cell 3, site 84, O 172 (In2Zn)", "r²SCAN, whole hole": 539.16, "r²SCAN, half a hole": 539.81, "LAK, whole hole": 539.16}, {"member": "cell 4, site 133, O 153 (In2Zn)", "r²SCAN, whole hole": 539.57, "r²SCAN, half a hole": 540.14, "LAK, whole hole": 539.61}, {"member": "cell 4, site 160, O 114 (In2)", "r²SCAN, whole hole": 539.09, "r²SCAN, half a hole": 539.69, "LAK, whole hole": 539.08}, {"member": "cell 4, site 168, O 169 (In2Ga)", "r²SCAN, whole hole": 539.55, "r²SCAN, half a hole": 540.23, "LAK, whole hole": 539.59}, {"member": "cell 4, site 98, O 73 (In2Zn)", "r²SCAN, whole hole": 538.98, "r²SCAN, half a hole": 539.53, "LAK, whole hole": 538.93}, {"member": "cell 5, site 103, O 161 (In2Ga)", "note": "Its form leaves a lasting rearrangement of the film. Its form lies over another that a wider search found at its site.", "r²SCAN, whole hole": 539.5, "r²SCAN, half a hole": 540.09, "LAK, whole hole": 539.52}, {"member": "cell 5, site 103, from a later search, O 107 (In2)", "r²SCAN, whole hole": 539.21, "r²SCAN, half a hole": 539.93, "LAK, whole hole": 539.21}, {"member": "cell 5, site 151, O 132 (In3)", "r²SCAN, whole hole": 539.09, "r²SCAN, half a hole": 539.66, "LAK, whole hole": 539.13}, {"member": "cell 5, site 157, O 74 (InGa)", "note": "Its form leaves a lasting rearrangement of the film.", "r²SCAN, whole hole": 539.5, "r²SCAN, half a hole": 540.12, "LAK, whole hole": 539.49}, {"member": "cell 5, site 165, O 76 (In3)", "r²SCAN, whole hole": 538.82, "r²SCAN, half a hole": 539.55, "LAK, whole hole": 538.76}, {"member": "cell 6, site 143, O 94 (In3)", "note": "Its form leaves a lasting rearrangement of the film. Its form relaxes to another structure in HSE06.", "r²SCAN, whole hole": 539.24, "r²SCAN, half a hole": 539.83, "LAK, whole hole": 539.23}, {"member": "cell 6, site 170, O 127 (In3)", "r²SCAN, whole hole": 539.33, "r²SCAN, half a hole": 539.9, "LAK, whole hole": 539.29}, {"member": "cell 6, site 173, O 104 (InZn2)", "note": "Its form lies over another that a wider search found at its site.", "r²SCAN, whole hole": 539.2, "r²SCAN, half a hole": 539.89, "LAK, whole hole": 539.14}, {"member": "cell 6, site 173, from a later search, O 130 (In2Ga)", "r²SCAN, whole hole": 539.62, "r²SCAN, half a hole": 540.24, "LAK, whole hole": 539.63}, {"member": "cell 6, site 86, O 147 (InGa)", "r²SCAN, whole hole": 539.58, "r²SCAN, half a hole": 540.26, "LAK, whole hole": 539.53}, {"member": "cell 7, site 106, O 137 (In3)", "note": "Its form leaves a lasting rearrangement of the film.", "r²SCAN, whole hole": 539.43, "r²SCAN, half a hole": 540.09, "LAK, whole hole": 539.45}, {"member": "cell 7, site 130, O 135 (InGaZn)", "r²SCAN, whole hole": 539.64, "r²SCAN, half a hole": 540.28, "LAK, whole hole": 539.64}, {"member": "cell 7, site 164, O 119 (In3)", "note": "Its form lies over another that a wider search found at its site.", "r²SCAN, whole hole": 538.73, "r²SCAN, half a hole": 539.22, "LAK, whole hole": 538.67}, {"member": "cell 7, site 169, O 151 (In2Zn)", "r²SCAN, whole hole": 539.01, "r²SCAN, half a hole": 539.62, "LAK, whole hole": 539.01}], "agreement": {"margin": 0.1, "all methods": {"on_each_member's_sign": {"agree": 30, "disagree": 0}, "on_each_pair's_order": {"agree": 321, "disagree": 0, "too_close_to_tell": 114}}, "r²SCAN, half a hole against r²SCAN, whole hole": {"on_each_member's_sign": {"agree": 30, "disagree": 0}, "on_each_pair's_order": {"agree": 332, "disagree": 0, "too_close_to_tell": 103}, "mean_difference": 0.618, "mean_absolute_difference_as_percent_of_the_mean_size": 0.1, "mean_absolute_difference_in_changes_between_members_as_percent_of_their_mean_size": 21.3}, "LAK, whole hole against r²SCAN, whole hole": {"on_each_member's_sign": {"agree": 30, "disagree": 0}, "on_each_pair's_order": {"agree": 344, "disagree": 0, "too_close_to_tell": 91}, "mean_difference": -0.005, "mean_absolute_difference_as_percent_of_the_mean_size": 0.0, "mean_absolute_difference_in_changes_between_members_as_percent_of_their_mean_size": 12.5}}}, {"quantity": "the change from the perfect film in the edge of a hydroxyl's O at charge +1, in eV", "methods_and_checks": ["Plane-wave PAW DFT in VASP 6.6.1, with the potentials In_d, Ga_d_GW, Zn, O and H, at 450 eV, in a periodic amorphous cell of about 72 metal atoms, made self-consistent at the one k-point (¼, ¼, ¼). Each run begins with a rough one in PBEsol, which in a charged cell gives a BRMIX warning, as it starts from neutral atoms. Every run is a single point at a structure that r²SCAN relaxed in our DFT code, in a cell that a learned potential had quenched. A defect's structure is a minimum from a search about one site. It needn't be the lowest there, nor its charge the stable one. The cell has one defect for about 100 O, and a uniform background cancels any charge. Its O are matched to the perfect film's by the least movement, which also names any vacant site, and a distance from the defect is from the nearest of that site and its H. The O K edge is the absorption of X-rays by one O's 1s electron, in the dipole approximation, as the mean of three polarisations. The cell is made self-consistent, without spin, with a whole 1s electron or half of one taken from that O and from the cell, in the meta-GGA r²SCAN or LAK. With that density held, the empty levels are found at four special k-points. A line's energy is its level, plus the cost in total energy of the whole hole in the same functional, plus one constant for each method, which puts crystalline ZnO's highest peak at 537.6 eV, the median of seven published spectra, which span 1.1 eV. Lines are Gaussians, 1 eV wide at half height, and there are no vibrations or excitations of a second electron. Everything is for 528 to 548 eV. The edge is where the cross-section first reaches 0.25 Mb, the mean energy is weighted by it, and a peak is a maximum that stands out by 3% of the highest. An initial-state shift is the depth of r²SCAN's 1s level with no hole, less the mean in the perfect cell. For that, the levels of the half of the atoms that lie furthest from the defect are aligned with the perfect cell's. The O is the hydroxyl's, or at a vacancy the one within 4 Å whose level the vacancy changes most, up or down. It's compared with the O at the same site of the perfect film. A film's spectrum would be the mean over all its O. The initial-state shifts aren't corrected for the charged defect's periodic images or background. In, Ga and Zn count as bonded to O within 2.65, 2.35 and 2.5 Å, and to H within 2.45, 2.2 and 2.25, and H to O within 1.3. At three sites in r²SCAN with a whole hole, a 3×3×3 mesh in place of the four k-points changed the cross-section by 1% on average, and moved the edge and peaks by at most 0.1 eV, though a faint peak can come or go. No larger cell was tried, and no second code has repeated a spectrum. Six measured peaks of crystalline β-Ga₂O₃, In₂O₃ and Mg(OH)₂ were compared with our nearest ones. On the scale that we had fixed beforehand, from the highest peaks of ZnO and MgO, r²SCAN's with a whole hole were 1.0 eV off on average, or 30% of the peaks' spacing, which misses our bar of 15%. That matched different peaks of MgO, so after seeing the spectra we set the scale here on ZnO alone. On it the miss is 0.5 eV (15%) with a whole hole in either functional, which is no fresh test. Half a hole does as well on the oxides, but gives no separate first peak in the hydroxide. The heights weren't checked, and we found no measured spectrum of a film like these or of a defect."], "members": [{"member": "cell 1, site 126, O 101 (In3)", "r²SCAN, whole hole": 2.31, "r²SCAN, half a hole": 2.5, "LAK, whole hole": 2.43}, {"member": "cell 1, site 134, O 120 (In3)", "note": "Its form leaves a lasting rearrangement of the film. Its form relaxes to another structure in HSE06.", "r²SCAN, whole hole": 1.9, "r²SCAN, half a hole": 2.01, "LAK, whole hole": 2.03}, {"member": "cell 1, site 140, O 112 (In2)", "note": "Its form leaves a lasting rearrangement of the film.", "r²SCAN, whole hole": 2.31, "r²SCAN, half a hole": 2.38, "LAK, whole hole": 2.43}, {"member": "cell 1, site 98, O 106 (In2)", "note": "Its form relaxes to another structure in HSE06.", "r²SCAN, whole hole": 1.68, "r²SCAN, half a hole": 1.76, "LAK, whole hole": 1.8}, {"member": "cell 2, site 130, O 143 (InGaZn)", "note": "Its form leaves a lasting rearrangement of the film. Its form lies over another that a wider search found at its site.", "r²SCAN, whole hole": 1.11, "r²SCAN, half a hole": 1.11, "LAK, whole hole": 1.22}, {"member": "cell 2, site 136, O 113 (In2Zn)", "note": "Its form lies over another that a wider search found at its site.", "r²SCAN, whole hole": 1.93, "r²SCAN, half a hole": 1.94, "LAK, whole hole": 2.06}, {"member": "cell 2, site 167, O 127 (In2Ga)", "r²SCAN, whole hole": 2.14, "r²SCAN, half a hole": 2.44, "LAK, whole hole": 2.07}, {"member": "cell 2, site 171, O 117 (In3)", "note": "Its form lies over another that a wider search found at its site.", "r²SCAN, whole hole": 2.31, "r²SCAN, half a hole": 2.33, "LAK, whole hole": 2.44}, {"member": "cell 3, site 163, O 145 (In3)", "r²SCAN, whole hole": 2.19, "r²SCAN, half a hole": 2.37, "LAK, whole hole": 2.26}, {"member": "cell 3, site 165, O 107 (In2Zn)", "note": "Its form leaves a lasting rearrangement of the film.", "r²SCAN, whole hole": 1.47, "r²SCAN, half a hole": 1.5, "LAK, whole hole": 1.6}, {"member": "cell 3, site 166, O 77 (In3)", "r²SCAN, whole hole": 1.91, "r²SCAN, half a hole": 1.89, "LAK, whole hole": 2.04}, {"member": "cell 3, site 84, O 172 (In2Zn)", "r²SCAN, whole hole": 2.01, "r²SCAN, half a hole": 2.17, "LAK, whole hole": 2.14}, {"member": "cell 4, site 133, O 153 (In2Zn)", "r²SCAN, whole hole": 1.29, "r²SCAN, half a hole": 1.34, "LAK, whole hole": 1.41}, {"member": "cell 4, site 160, O 114 (In2)", "r²SCAN, whole hole": 1.9, "r²SCAN, half a hole": 2.02, "LAK, whole hole": 2.01}, {"member": "cell 4, site 168, O 169 (In2Ga)", "r²SCAN, whole hole": 2.17, "r²SCAN, half a hole": 2.34, "LAK, whole hole": 2.27}, {"member": "cell 4, site 98, O 73 (In2Zn)", "r²SCAN, whole hole": 2.03, "r²SCAN, half a hole": 2.12, "LAK, whole hole": 2.07}, {"member": "cell 5, site 103, O 161 (In2Ga)", "note": "Its form leaves a lasting rearrangement of the film. Its form lies over another that a wider search found at its site.", "r²SCAN, whole hole": 1.89, "r²SCAN, half a hole": 1.87, "LAK, whole hole": 2.01}, {"member": "cell 5, site 103, from a later search, O 107 (In2)", "r²SCAN, whole hole": 1.86, "r²SCAN, half a hole": 2.1, "LAK, whole hole": 1.97}, {"member": "cell 5, site 151, O 132 (In3)", "r²SCAN, whole hole": 1.73, "r²SCAN, half a hole": 1.72, "LAK, whole hole": 1.84}, {"member": "cell 5, site 157, O 74 (InGa)", "note": "Its form leaves a lasting rearrangement of the film.", "r²SCAN, whole hole": 2.11, "r²SCAN, half a hole": 2.23, "LAK, whole hole": 2.2}, {"member": "cell 5, site 165, O 76 (In3)", "r²SCAN, whole hole": 1.78, "r²SCAN, half a hole": 2.31, "LAK, whole hole": 1.54}, {"member": "cell 6, site 143, O 94 (In3)", "note": "Its form leaves a lasting rearrangement of the film. Its form relaxes to another structure in HSE06.", "r²SCAN, whole hole": 1.05, "r²SCAN, half a hole": 1.04, "LAK, whole hole": 1.15}, {"member": "cell 6, site 170, O 127 (In3)", "r²SCAN, whole hole": 2.22, "r²SCAN, half a hole": 2.35, "LAK, whole hole": 2.29}, {"member": "cell 6, site 173, O 104 (InZn2)", "note": "Its form lies over another that a wider search found at its site.", "r²SCAN, whole hole": 2.29, "r²SCAN, half a hole": 2.59, "LAK, whole hole": 2.38}, {"member": "cell 6, site 173, from a later search, O 130 (In2Ga)", "r²SCAN, whole hole": 1.57, "r²SCAN, half a hole": 1.52, "LAK, whole hole": 1.69}, {"member": "cell 6, site 86, O 147 (InGa)", "r²SCAN, whole hole": 1.64, "r²SCAN, half a hole": 2.06, "LAK, whole hole": 1.58}, {"member": "cell 7, site 106, O 137 (In3)", "note": "Its form leaves a lasting rearrangement of the film.", "r²SCAN, whole hole": 1.94, "r²SCAN, half a hole": 2.03, "LAK, whole hole": 2.04}, {"member": "cell 7, site 130, O 135 (InGaZn)", "r²SCAN, whole hole": 1.88, "r²SCAN, half a hole": 1.95, "LAK, whole hole": 1.95}, {"member": "cell 7, site 164, O 119 (In3)", "note": "Its form lies over another that a wider search found at its site.", "r²SCAN, whole hole": 1.72, "r²SCAN, half a hole": 2.27, "LAK, whole hole": 1.64}, {"member": "cell 7, site 169, O 151 (In2Zn)", "r²SCAN, whole hole": 2.13, "r²SCAN, half a hole": 2.1, "LAK, whole hole": 2.25}], "agreement": {"margin": 0.1, "all methods": {"on_each_member's_sign": {"agree": 30, "disagree": 0}, "on_each_pair's_order": {"agree": 283, "disagree": 36, "too_close_to_tell": 116}}, "r²SCAN, half a hole against r²SCAN, whole hole": {"on_each_member's_sign": {"agree": 30, "disagree": 0}, "on_each_pair's_order": {"agree": 302, "disagree": 24, "too_close_to_tell": 109}, "mean_difference": 0.13, "mean_absolute_difference_as_percent_of_the_mean_size": 7.4, "mean_absolute_difference_in_changes_between_members_as_percent_of_their_mean_size": 44.4}, "LAK, whole hole against r²SCAN, whole hole": {"on_each_member's_sign": {"agree": 30, "disagree": 0}, "on_each_pair's_order": {"agree": 338, "disagree": 1, "too_close_to_tell": 96}, "mean_difference": 0.078, "mean_absolute_difference_as_percent_of_the_mean_size": 5.7, "mean_absolute_difference_in_changes_between_members_as_percent_of_their_mean_size": 19.3}}}, {"quantity": "the change from the perfect film in the mean energy of a hydroxyl's O at charge +1, in eV", "methods_and_checks": ["Plane-wave PAW DFT in VASP 6.6.1, with the potentials In_d, Ga_d_GW, Zn, O and H, at 450 eV, in a periodic amorphous cell of about 72 metal atoms, made self-consistent at the one k-point (¼, ¼, ¼). Each run begins with a rough one in PBEsol, which in a charged cell gives a BRMIX warning, as it starts from neutral atoms. Every run is a single point at a structure that r²SCAN relaxed in our DFT code, in a cell that a learned potential had quenched. A defect's structure is a minimum from a search about one site. It needn't be the lowest there, nor its charge the stable one. The cell has one defect for about 100 O, and a uniform background cancels any charge. Its O are matched to the perfect film's by the least movement, which also names any vacant site, and a distance from the defect is from the nearest of that site and its H. The O K edge is the absorption of X-rays by one O's 1s electron, in the dipole approximation, as the mean of three polarisations. The cell is made self-consistent, without spin, with a whole 1s electron or half of one taken from that O and from the cell, in the meta-GGA r²SCAN or LAK. With that density held, the empty levels are found at four special k-points. A line's energy is its level, plus the cost in total energy of the whole hole in the same functional, plus one constant for each method, which puts crystalline ZnO's highest peak at 537.6 eV, the median of seven published spectra, which span 1.1 eV. Lines are Gaussians, 1 eV wide at half height, and there are no vibrations or excitations of a second electron. Everything is for 528 to 548 eV. The edge is where the cross-section first reaches 0.25 Mb, the mean energy is weighted by it, and a peak is a maximum that stands out by 3% of the highest. An initial-state shift is the depth of r²SCAN's 1s level with no hole, less the mean in the perfect cell. For that, the levels of the half of the atoms that lie furthest from the defect are aligned with the perfect cell's. The O is the hydroxyl's, or at a vacancy the one within 4 Å whose level the vacancy changes most, up or down. It's compared with the O at the same site of the perfect film. A film's spectrum would be the mean over all its O. The initial-state shifts aren't corrected for the charged defect's periodic images or background. In, Ga and Zn count as bonded to O within 2.65, 2.35 and 2.5 Å, and to H within 2.45, 2.2 and 2.25, and H to O within 1.3. At three sites in r²SCAN with a whole hole, a 3×3×3 mesh in place of the four k-points changed the cross-section by 1% on average, and moved the edge and peaks by at most 0.1 eV, though a faint peak can come or go. No larger cell was tried, and no second code has repeated a spectrum. Six measured peaks of crystalline β-Ga₂O₃, In₂O₃ and Mg(OH)₂ were compared with our nearest ones. On the scale that we had fixed beforehand, from the highest peaks of ZnO and MgO, r²SCAN's with a whole hole were 1.0 eV off on average, or 30% of the peaks' spacing, which misses our bar of 15%. That matched different peaks of MgO, so after seeing the spectra we set the scale here on ZnO alone. On it the miss is 0.5 eV (15%) with a whole hole in either functional, which is no fresh test. Half a hole does as well on the oxides, but gives no separate first peak in the hydroxide. The heights weren't checked, and we found no measured spectrum of a film like these or of a defect."], "members": [{"member": "cell 1, site 126, O 101 (In3)", "r²SCAN, whole hole": 1.1, "r²SCAN, half a hole": 1.61, "LAK, whole hole": 1.13}, {"member": "cell 1, site 134, O 120 (In3)", "note": "Its form leaves a lasting rearrangement of the film. Its form relaxes to another structure in HSE06.", "r²SCAN, whole hole": 1.27, "r²SCAN, half a hole": 1.69, "LAK, whole hole": 1.29}, {"member": "cell 1, site 140, O 112 (In2)", "note": "Its form leaves a lasting rearrangement of the film.", "r²SCAN, whole hole": 1.27, "r²SCAN, half a hole": 1.72, "LAK, whole hole": 1.3}, {"member": "cell 1, site 98, O 106 (In2)", "note": "Its form relaxes to another structure in HSE06.", "r²SCAN, whole hole": 1.11, "r²SCAN, half a hole": 1.58, "LAK, whole hole": 1.17}, {"member": "cell 2, site 130, O 143 (InGaZn)", "note": "Its form leaves a lasting rearrangement of the film. Its form lies over another that a wider search found at its site.", "r²SCAN, whole hole": 0.72, "r²SCAN, half a hole": 1.05, "LAK, whole hole": 0.78}, {"member": "cell 2, site 136, O 113 (In2Zn)", "note": "Its form lies over another that a wider search found at its site.", "r²SCAN, whole hole": 0.93, "r²SCAN, half a hole": 1.44, "LAK, whole hole": 0.99}, {"member": "cell 2, site 167, O 127 (In2Ga)", "r²SCAN, whole hole": 0.83, "r²SCAN, half a hole": 1.23, "LAK, whole hole": 0.79}, {"member": "cell 2, site 171, O 117 (In3)", "note": "Its form lies over another that a wider search found at its site.", "r²SCAN, whole hole": 1.01, "r²SCAN, half a hole": 1.5, "LAK, whole hole": 1.02}, {"member": "cell 3, site 163, O 145 (In3)", "r²SCAN, whole hole": 0.75, "r²SCAN, half a hole": 1.27, "LAK, whole hole": 0.76}, {"member": "cell 3, site 165, O 107 (In2Zn)", "note": "Its form leaves a lasting rearrangement of the film.", "r²SCAN, whole hole": 1.17, "r²SCAN, half a hole": 1.55, "LAK, whole hole": 1.25}, {"member": "cell 3, site 166, O 77 (In3)", "r²SCAN, whole hole": 1.0, "r²SCAN, half a hole": 1.44, "LAK, whole hole": 1.04}, {"member": "cell 3, site 84, O 172 (In2Zn)", "r²SCAN, whole hole": 1.09, "r²SCAN, half a hole": 1.69, "LAK, whole hole": 1.13}, {"member": "cell 4, site 133, O 153 (In2Zn)", "r²SCAN, whole hole": 1.29, "r²SCAN, half a hole": 1.66, "LAK, whole hole": 1.36}, {"member": "cell 4, site 160, O 114 (In2)", "r²SCAN, whole hole": 0.87, "r²SCAN, half a hole": 1.29, "LAK, whole hole": 0.92}, {"member": "cell 4, site 168, O 169 (In2Ga)", "r²SCAN, whole hole": 1.31, "r²SCAN, half a hole": 1.8, "LAK, whole hole": 1.35}, {"member": "cell 4, site 98, O 73 (In2Zn)", "r²SCAN, whole hole": 0.81, "r²SCAN, half a hole": 1.31, "LAK, whole hole": 0.82}, {"member": "cell 5, site 103, O 161 (In2Ga)", "note": "Its form leaves a lasting rearrangement of the film. Its form lies over another that a wider search found at its site.", "r²SCAN, whole hole": 0.98, "r²SCAN, half a hole": 1.43, "LAK, whole hole": 1.01}, {"member": "cell 5, site 103, from a later search, O 107 (In2)", "r²SCAN, whole hole": 0.84, "r²SCAN, half a hole": 1.43, "LAK, whole hole": 0.86}, {"member": "cell 5, site 151, O 132 (In3)", "r²SCAN, whole hole": 0.98, "r²SCAN, half a hole": 1.43, "LAK, whole hole": 1.04}, {"member": "cell 5, site 157, O 74 (InGa)", "note": "Its form leaves a lasting rearrangement of the film.", "r²SCAN, whole hole": 1.14, "r²SCAN, half a hole": 1.61, "LAK, whole hole": 1.15}, {"member": "cell 5, site 165, O 76 (In3)", "r²SCAN, whole hole": 0.94, "r²SCAN, half a hole": 1.47, "LAK, whole hole": 0.91}, {"member": "cell 6, site 143, O 94 (In3)", "note": "Its form leaves a lasting rearrangement of the film. Its form relaxes to another structure in HSE06.", "r²SCAN, whole hole": 0.88, "r²SCAN, half a hole": 1.29, "LAK, whole hole": 0.89}, {"member": "cell 6, site 170, O 127 (In3)", "r²SCAN, whole hole": 0.81, "r²SCAN, half a hole": 1.26, "LAK, whole hole": 0.8}, {"member": "cell 6, site 173, O 104 (InZn2)", "note": "Its form lies over another that a wider search found at its site.", "r²SCAN, whole hole": 0.63, "r²SCAN, half a hole": 1.12, "LAK, whole hole": 0.67}, {"member": "cell 6, site 173, from a later search, O 130 (In2Ga)", "r²SCAN, whole hole": 1.17, "r²SCAN, half a hole": 1.57, "LAK, whole hole": 1.21}, {"member": "cell 6, site 86, O 147 (InGa)", "r²SCAN, whole hole": 1.21, "r²SCAN, half a hole": 1.59, "LAK, whole hole": 1.19}, {"member": "cell 7, site 106, O 137 (In3)", "note": "Its form leaves a lasting rearrangement of the film.", "r²SCAN, whole hole": 1.09, "r²SCAN, half a hole": 1.59, "LAK, whole hole": 1.11}, {"member": "cell 7, site 130, O 135 (InGaZn)", "r²SCAN, whole hole": 1.2, "r²SCAN, half a hole": 1.58, "LAK, whole hole": 1.24}, {"member": "cell 7, site 164, O 119 (In3)", "note": "Its form lies over another that a wider search found at its site.", "r²SCAN, whole hole": 1.07, "r²SCAN, half a hole": 1.56, "LAK, whole hole": 1.01}, {"member": "cell 7, site 169, O 151 (In2Zn)", "r²SCAN, whole hole": 0.62, "r²SCAN, half a hole": 1.14, "LAK, whole hole": 0.67}], "agreement": {"margin": 0.1, "all methods": {"on_each_member's_sign": {"agree": 30, "disagree": 0}, "on_each_pair's_order": {"agree": 273, "disagree": 2, "too_close_to_tell": 160}}, "r²SCAN, half a hole against r²SCAN, whole hole": {"on_each_member's_sign": {"agree": 30, "disagree": 0}, "on_each_pair's_order": {"agree": 287, "disagree": 1, "too_close_to_tell": 147}, "mean_difference": 0.46, "mean_absolute_difference_as_percent_of_the_mean_size": 45.9, "mean_absolute_difference_in_changes_between_members_as_percent_of_their_mean_size": 32.0}, "LAK, whole hole against r²SCAN, whole hole": {"on_each_member's_sign": {"agree": 30, "disagree": 0}, "on_each_pair's_order": {"agree": 302, "disagree": 0, "too_close_to_tell": 133}, "mean_difference": 0.0257, "mean_absolute_difference_as_percent_of_the_mean_size": 3.6, "mean_absolute_difference_in_changes_between_members_as_percent_of_their_mean_size": 16.1}}}]}